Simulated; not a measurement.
{"formula": "KScSe4", "space_group": "P4/nbm", "property": "relaxed structure and formation energy", "method": {"name": "r²SCAN+rVV10", "program": "dft"}, "notes": ["A learned potential took the relaxation's first steps, and DFT finished it. No distortion of lower symmetry was looked for, except any that an order of spins or orbitals brings, so the crystal may be unstable against one.", "The hull is built from a list of measured and predicted phases of these elements, in the same method. Most of those were relaxed by a learned potential and then loosely by DFT, which in a few left the potential's cell as it was.", "In our tests the cohesive energies of 22 transition metals missed by 0.4 eV per atom on average, and a compound carries its elements' errors in proportion.", "The formation energy is relative to bcc K, hcp Sc (ferromagnetic in r²SCAN+rVV10, unlike the real metal; the moments lower that metal by about 40 meV per Sc atom) and trigonal Se.", "Our list of phases has no other structure of this formula, so none was compared."], "caution": "Some of these results are doubtful; see the notes after them.", "structure": {"origin_choice": 2, "cell": {"a": 6.066, "c": 8.042}, "sites": [["K", "2a", 0.25, 0.25, 0], ["Sc", "2b", 0.25, 0.25, 0.5], ["Se", "8m", 0.11, 0.89, 0.2995]], "relaxed_in": "r²SCAN+rVV10", "before_relaxation": {"source": "a calculated one, made by putting other elements into a structure from the Materials Project or the Crystallography Open Database and relaxing it with the learned potential PET-OMat", "space_group": "P4/nbm", "origin_choice": 2, "cell": {"a": 6.108, "c": 8.275}, "sites": [["K", "2a", 0.25, 0.25, 0], ["Sc", "2b", 0.25, 0.25, 0.5], ["Se", "8m", 0.1087, 0.8913, 0.3034]]}}, "values": {"formation_energy_eV_per_atom": -1.233, "energy_above_hull_meV_per_atom": 28, "cohesive_energy_eV_per_atom": 3.89, "band_gap_eV": 0.45, "gap_is_direct": false, "least_direct_gap_eV": 1.11, "density_g_per_cm3": 4.49, "volume_Å3_per_atom": 24.66, "magnetic_order": "none", "dimensions_of_bonding": 3, "is_polar": false, "nearest_neighbours_Å": {"Se–Se": 2.4, "Sc–Se": 2.84, "K–Se": 3.36}, "neighbours": {"K": "8 Se at 3.36 Å", "Sc": "8 Se at 2.84 Å [ScSe₈ square antiprism]", "Se": "1 Se at 2.40 Å, 2 Sc at 2.84 Å and 2 K at 3.36 Å"}, "lowest_mixture_of_other_formulas": [{"formula": "KScSe2", "space_group": "R-3m", "share_of_atoms": 0.667, "formation_energy_eV_per_atom": -1.891, "structure_is_by_analogy": true}, {"formula": "Se", "share_of_atoms": 0.333}], "energy_above_that_mixture_meV_per_atom": 28}, "notes_on_the_results": {"notes": ["With a gap as narrow as this crystal's, r²SCAN+rVV10 can put the wrong valley lowest, as it does in Ge.", "Through its 8 Se, Sc shares edges with 4 Sc. That count leaves out K.", "The relaxed crystal is itself among the listed phases, one from Alexandria.", "No moments survive from a start with parallel spins.", "The band gap is indirect, from Γ to a point near k = (0.29, 0.29, 0). The least direct gap lies at Γ. Here k is in the reciprocal axes of the conventional cell.", "In r²SCAN+rVV10, a gap as narrow as this crystal's is often half the real one, or less."], "on_the_method": {"known_error": "On compounds with a large volume per atom in our tests, it missed measured formation enthalpies by 0.06 eV per atom and volumes by 1.7% on average. Its competing phases and elements may have used any of our builds. Put on one zero, their energies agreed within 0.13 meV per atom in nine of ten, but about one magnetic run in fifty ended in another state."}}, "run_times": {"relaxation_and_ground_state": ["The learned potential PET-MAD, first guess at the structure, which DFT may not use (12 atoms): 12 s on 4 vCPUs (AMD EPYC).", "r²SCAN+rVV10 single point, 3 runs (12 atoms): from 12 s (150 k-points) to 14 s (256 k-points) on 4 vCPUs (Intel Xeon), summing to 39 s.", "r²SCAN+rVV10 relaxation (12 atoms, 64 k-points, 5 steps): 9 s on 16 vCPUs (AMD EPYC).", "r²SCAN+rVV10 single point with band energies (12 atoms, 72 k-points, bands at 67 k-points): 9 s on 16 vCPUs (Intel Xeon).", "r²SCAN+rVV10 single point with band energies (12 atoms, 72 k-points, bands at 10 k-points): 16 s on 4 vCPUs (Intel Xeon).", "Together these used 9.3 vCPU-minutes."]}}